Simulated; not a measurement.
{"material": "amorphous Mg₀.₈Si₀.₂O₀.₇₃N₀.₃₁ on monolayer MoS₂", "family": "amorphous insulators on monolayer channels", "design": {"channel": "MoS2", "host": "Mg", "guest": "Si", "share": 0.2, "nitrogen": 0.3}, "what": "one periodic stack of amorphous Mg₀.₈Si₀.₂O₀.₇₃N₀.₃₁ and monolayer MoS₂, with two interfaces", "formula": "Mg58Mo12H8N24O56S24Si15", "method": "A stack is periodic, with one perfect trigonal prismatic sheet of 12 formula units between the two faces of a film of the insulator. The film was melted and quenched alone by the learned potential PET-MAD, with every mass set to 25 u, and four hydrogens on each face, which extra anions balance (two H₂O in an oxide). Restraints kept it within 21 Å, the anions apart, and each hydrogen on an anion near its face. That potential, with D3's dispersion, laid the sheet on the film and set the stack's height. Then r²SCAN+rVV10 relaxed its atoms for up to about eight steps at Γ, and r²SCAN at one other k-point lined up the sheet and the film's middle by the potentials at their atoms. The insulator's edges are medians over 6 cells of the glass alone, which PET-MAD quenched and r²SCAN relaxed. They are from PBE0 with 1/ε∞ of exact exchange, in one snapshot of PET-MAD's zero-point and 300 K vibrations. The sheet is cut from the 2H crystal, as r²SCAN+rVV10 relaxes that. Its edges are the free sheet's in HSE06, each moved as spin–orbit coupling moves r²SCAN's. The code is our DFT code, but for the crystal, the spin–orbit shifts and the glass's ε∞, which are VASP's.", "check_against_measurements": {"summary": "This method failed its check, against 20 barriers for holes by photoemission on MoS₂ and WS₂ of one or more layers. A change of insulator was 1.31 eV off (root mean square), where 0.5 was allowed and predicting no change gives 1.28. The values were 1.0 eV off, and the worst, one each of TiO₂ and ZnO, 2.5 eV. Three changes of channel on silica were 0.95 eV off, against 0.57. Six conduction edges by internal photoemission were from 0.4 eV too low to 1.4 eV too high. These figures are from before hydrogen was tethered to the anions in the melt. The channel's gap, which the barrier for electrons subtracts, is unchecked, as are the density, the permittivity and the bonds.", "properties": {}}, "caveats": ["The barriers rest on the dipoles of the film's faces, which the potential and the assumed amount of hydrogen set, and the standard errors leave that out. The potential feels no long-range field, and nothing keeps a film unpolarised. So a stack's barriers are for the film's middle, between faces whose own can differ by 2 eV. An insulator that is grown on a sheet may meet it quite differently, and its screening of the sheet's gap isn't included.", "A stack has a gap if r²SCAN gives it over 0.3 eV at its one k-point. The others are averaged in, and the mean is unsound if they are the majority.", "By our own rule, a cell is partly crystallised if its cations' strongest Bragg peak is over half a perfect crystal's. Glassy ones have 0.15 to 0.4 of it, and some lie between.", "The hybrid's gaps of these glasses can miss those of real films by about 2 eV either way. Silica's is 9.9 eV against a measured 8.9 (Afanas'ev and Stesmans, 2000).", "The quick quench leaves defects in some films, such as molecules of water, or silicon with under four anions."], "this_stack": {"electron_barrier_ev": 2.097, "hole_barrier_ev": 0.34, "r2scan_gap_at_one_k_point_ev": 0.576}, "mean_of_all_stacks": {"electron_barrier_ev": null, "hole_barrier_ev": null, "percent_with_a_gap": 31.25}, "partly_crystallised": false, "strongest_bragg_peak_of_the_cations": 0.157, "closest_pair_across_without_hydrogen": {"atoms": "S–N", "angstrom": 2.73}, "hydrogens_on_no_anion": 0, "oxygens_with_two_or_more_hydrogens": 0, "silicons_with_under_four_anions": 0, "quench_ps": 15.0, "structure_from_learned_potential": {"lattice_angstrom": [[11.0, 0.0, 0.0], [-5.5, 9.526, 0.0], [0.0, 0.0, 27.281]], "sites_fractional": [["Mo", 0.1583, 0.6616, 0.0579], ["S", 0.8239, 0.3287, 0.003], ["S", 0.8251, 0.3286, 0.1168], ["Mo", 0.3262, 0.995, 0.0574], ["S", 0.9897, 0.6601, 0.0017], ["S", 0.9923, 0.6631, 0.1149], ["Mo", 0.1592, 0.1619, 0.0585], ["S", 0.8246, 0.8277, 0.0018], ["S", 0.8219, 0.8253, 0.1148], ["Mo", 0.3259, 0.4952, 0.0584], ["S", 0.9911, 0.1614, 0.002], ["S", 0.9927, 0.1621, 0.1158], ["Mo", 0.4911, 0.828, 0.0584], ["S", 0.1579, 0.4933, 0.0014], ["S", 0.1597, 0.4965, 0.1154], ["Mo", 0.4918, 0.3281, 0.059], ["S", 0.1584, 0.9958, 0.0008], ["S", 0.1625, 0.9957, 0.1138], ["Mo", 0.657, 0.6608, 0.0584], ["S", 0.3262, 0.3286, 0.0016], ["S", 0.3252, 0.3288, 0.1154], ["Mo", 0.8242, 0.9939, 0.0591], ["S", 0.4916, 0.6617, 0.0012], ["S", 0.4911, 0.6621, 0.1155], ["Mo", 0.6577, 0.1617, 0.0597], ["S", 0.325, 0.8275, 0.0006], ["S", 0.3243, 0.829, 0.1146], ["Mo", 0.824, 0.4948, 0.0595], ["S", 0.4937, 0.1628, 0.0017], ["S", 0.4897, 0.1603, 0.1157], ["Mo", 0.9913, 0.8285, 0.0581], ["S", 0.6586, 0.495, 0.0024], ["S", 0.6575, 0.4957, 0.1161], ["Mo", 0.9914, 0.3282, 0.0591], ["S", 0.6583, 0.9972, 0.0027], ["S", 0.657, 0.9936, 0.1161], ["N", 0.0307, 0.3371, 0.3782], ["O", 0.6331, 0.7574, 0.5807], ["O", 0.6434, 0.059, 0.8572], ["O", 0.2387, 0.7279, 0.4327], ["Mg", 0.3138, 0.1174, 0.5922], ["Mg", 0.2362, 0.7025, 0.8468], ["Mg", 0.455, 0.4687, 0.7095], ["Mg", 0.6756, 0.0567, 0.409], ["Mg", 0.9237, 0.6018, 0.2902], ["Mg", 0.6954, 0.957, 0.6075], ["O", 0.8756, 0.1652, 0.2654], ["O", 0.1702, 0.2632, 0.2728], ["Mg", 0.4436, 0.6909, 0.2684], ["O", 0.3989, 0.9915, 0.7027], ["Mg", 0.0114, 0.1402, 0.231], ["Mg", 0.7149, 0.4985, 0.7313], ["O", 0.3576, 0.9873, 0.8526], ["O", 0.0162, 0.0724, 0.7463], ["Si", 0.5028, 0.0179, 0.8222], ["Mg", 0.2026, 0.4863, 0.6949], ["N", 0.4619, 0.8688, 0.7913], ["Mg", 0.1924, 0.6301, 0.3587], ["Mg", 0.444, 0.6786, 0.6197], ["O", 0.0591, 0.8047, 0.7015], ["Si", 0.3441, 0.4889, 0.8095], ["Mg", 0.2493, 0.7308, 0.5631], ["Mg", 0.8957, 0.6882, 0.4952], ["N", 0.1391, 0.7761, 0.8033], ["N", 0.6253, 0.3587, 0.891], ["N", 0.8512, 0.0236, 0.3877], ["N", 0.9715, 0.9555, 0.2054], ["O", 0.7153, 0.043, 0.5406], ["Mg", 0.259, 0.155, 0.2953], ["Mg", 0.6394, 0.4863, 0.3564], ["Mg", 0.5729, 0.4206, 0.2553], ["N", 0.7604, 0.6774, 0.3926], ["Mg", 0.179, 0.8779, 0.4919], ["N", 0.0443, 0.7334, 0.238], ["Si", 0.771, 0.7558, 0.5601], ["O", 0.5071, 0.5586, 0.2519], ["Si", 0.1341, 0.4205, 0.5486], ["Mg", 0.8842, 0.3209, 0.7474], ["O", 0.8201, 0.2155, 0.4465], ["Mg", 0.4794, 0.8784, 0.3444], ["O", 0.7442, 0.5766, 0.8023], ["O", 0.8944, 0.3984, 0.8119], ["Mg", 0.9132, 0.9365, 0.4506], ["Mg", 0.5968, 0.8258, 0.8368], ["Mg", 0.1898, 0.2089, 0.4981], ["O", 0.3312, 0.3403, 0.8302], ["Si", 0.674, 0.6757, 0.7843], ["O", 0.8825, 0.5428, 0.4493], ["Mg", 0.5712, 0.2222, 0.3257], ["O", 0.1781, 0.0616, 0.3604], ["O", 0.9384, 0.4328, 0.2909], ["O", 0.7857, 0.8137, 0.503], ["N", 0.5186, 0.8758, 0.6502], ["O", 0.1097, 0.4254, 0.4895], ["N", 0.2592, 0.0687, 0.5217], ["Mg", 0.0258, 0.0805, 0.5983], ["Mg", 0.9414, 0.145, 0.6938], ["Mg", 0.7251, 0.2794, 0.8504], ["Mg", 0.5396, 0.4432, 0.849], ["O", 0.6982, 0.3509, 0.3783], ["Mg", 0.0677, 0.3544, 0.3032], ["Si", 0.4142, 0.9466, 0.6452], ["N", 0.5219, 0.6119, 0.8205], ["Mg", 0.7221, 0.3356, 0.4477], ["O", 0.2843, 0.83, 0.3364], ["Mg", 0.9447, 0.5972, 0.8033], ["O", 0.7406, 0.3615, 0.607], ["Mg", 0.9756, 0.9554, 0.3534], ["O", 0.9166, 0.8594, 0.5889], ["O", 0.9947, 0.6287, 0.6351], ["Mg", 0.8897, 0.403, 0.3606], ["Mg", 0.8988, 0.2079, 0.5142], ["N", 0.5663, 0.2353, 0.4991], ["Mg", 0.1257, 0.9981, 0.714], ["O", 0.4517, 0.3267, 0.5965], ["Mg", 0.8005, 0.2855, 0.2499], ["Mg", 0.2079, 0.9084, 0.3863], ["N", 0.6072, 0.256, 0.2504], ["Si", 0.9477, 0.1953, 0.4138], ["O", 0.3679, 0.5059, 0.6579], ["Mg", 0.2487, 0.8396, 0.2654], ["O", 0.9678, 0.3826, 0.5643], ["Si", 0.0349, 0.8839, 0.2452], ["Si", 0.3949, 0.1482, 0.4806], ["Mg", 0.5669, 0.2873, 0.6427], ["Si", 0.9079, 0.6732, 0.4048], ["N", 0.7816, 0.0907, 0.7421], ["Mg", 0.3117, 0.2464, 0.3846], ["Si", 0.8105, 0.0931, 0.8762], ["O", 0.9305, 0.8546, 0.2933], ["Mg", 0.2792, 0.8141, 0.7467], ["Mg", 0.7076, 0.715, 0.2838], ["O", 0.0007, 0.3431, 0.6884], ["Mg", 0.348, 0.4323, 0.294], ["Si", 0.2059, 0.9415, 0.822], ["Mg", 0.5829, 0.9451, 0.7241], ["O", 0.3511, 0.2529, 0.4515], ["Mg", 0.1508, 0.1615, 0.8129], ["O", 0.564, 0.1729, 0.7965], ["O", 0.2528, 0.059, 0.7744], ["O", 0.7624, 0.5999, 0.5516], ["Mg", 0.5501, 0.0707, 0.5424], ["N", 0.0238, 0.8286, 0.4358], ["O", 0.2675, 0.5522, 0.3098], ["O", 0.8764, 0.1034, 0.6283], ["O", 0.4845, 0.0957, 0.6129], ["O", 0.2028, 0.9903, 0.259], ["O", 0.1076, 0.9865, 0.8524], ["N", 0.4078, 0.865, 0.5165], ["O", 0.901, 0.5286, 0.7268], ["Mg", 0.3193, 0.3971, 0.5986], ["O", 0.537, 0.3366, 0.709], ["N", 0.5359, 0.8593, 0.4281], ["O", 0.3035, 0.4588, 0.7518], ["O", 0.2329, 0.5219, 0.8377], ["Si", 0.8633, 0.027, 0.7774], ["O", 0.6391, 0.6264, 0.727], ["O", 0.0667, 0.5878, 0.887], ["O", 0.175, 0.6452, 0.7072], ["O", 0.3946, 0.8178, 0.2354], ["N", 0.7757, 0.8506, 0.7954], ["O", 0.8632, 0.2467, 0.8988], ["O", 0.9896, 0.627, 0.363], ["Mg", 0.7501, 0.0249, 0.3121], ["O", 0.1557, 0.0525, 0.6421], ["O", 0.7327, 0.553, 0.2926], ["Mg", 0.0263, 0.4008, 0.8626], ["Mg", 0.8825, 0.2932, 0.6261], ["Mg", 0.07, 0.8404, 0.6267], ["Mg", 0.6595, 0.7911, 0.3854], ["Mg", 0.4415, 0.1584, 0.7443], ["N", 0.44, 0.3248, 0.3271], ["Mg", 0.6026, 0.856, 0.5064], ["Mg", 0.9106, 0.5286, 0.5778], ["N", 0.1363, 0.2665, 0.5612], ["N", 0.9341, 0.1153, 0.8323], ["O", 0.3634, 0.0012, 0.4407], ["O", 0.2624, 0.859, 0.6174], ["Mg", 0.6145, 0.3847, 0.5536], ["Si", 0.0313, 0.6457, 0.6927], ["N", 0.2699, 0.5609, 0.5748], ["O", 0.0642, 0.6891, 0.5278], ["Si", 0.3934, 0.852, 0.4552], ["Mg", 0.9096, 0.9168, 0.86], ["N", 0.7576, 0.927, 0.8976], ["O", 0.01, 0.1458, 0.4631], ["O", 0.616, 0.0769, 0.3443], ["Mg", 0.0785, 0.5729, 0.4692], ["N", 0.6089, 0.8126, 0.3153], ["H", 0.0308, 0.6886, 0.2045], ["H", 0.0113, 0.9653, 0.1714], ["H", 0.5404, 0.1699, 0.2304], ["H", 0.4239, 0.8499, 0.2025], ["H", 0.554, 0.2812, 0.9131], ["H", 0.7169, 0.9001, 0.9318], ["H", 0.6964, 0.4279, 0.9153], ["H", 0.041, 0.6066, 0.9186]]}, "structure_after_r2scan": {"lattice_angstrom": [[11.0, 0.0, 0.0], [-5.5, 9.526, 0.0], [0.0, 0.0, 27.281]], "sites_fractional": [["Mo", 0.1818, 0.6629, 0.0597], ["S", 0.8477, 0.3316, 0.0044], ["S", 0.8486, 0.3304, 0.1193], ["Mo", 0.35, 0.9965, 0.0585], ["S", 0.0123, 0.6617, 0.0035], ["S", 0.0164, 0.6648, 0.117], ["Mo", 0.1818, 0.1635, 0.06], ["S", 0.8473, 0.8301, 0.0031], ["S", 0.8484, 0.8292, 0.1181], ["Mo", 0.3479, 0.4962, 0.0607], ["S", 0.0134, 0.1631, 0.0034], ["S", 0.0152, 0.1645, 0.1177], ["Mo", 0.5143, 0.8295, 0.0604], ["S", 0.1812, 0.495, 0.003], ["S", 0.1821, 0.498, 0.1179], ["Mo", 0.5139, 0.3292, 0.0609], ["S", 0.181, 0.9968, 0.002], ["S", 0.1859, 0.9958, 0.115], ["Mo", 0.6813, 0.664, 0.0605], ["S", 0.3486, 0.3302, 0.0031], ["S", 0.3471, 0.3291, 0.118], ["Mo", 0.8479, 0.9956, 0.0611], ["S", 0.5145, 0.663, 0.0031], ["S", 0.5142, 0.6636, 0.1181], ["Mo", 0.682, 0.1647, 0.0616], ["S", 0.3488, 0.8283, 0.0019], ["S", 0.3475, 0.8303, 0.1165], ["Mo", 0.8473, 0.4963, 0.0617], ["S", 0.5179, 0.1653, 0.0029], ["S", 0.5126, 0.1613, 0.1179], ["Mo", 0.0139, 0.8302, 0.0599], ["S", 0.6817, 0.4971, 0.0045], ["S", 0.6798, 0.4967, 0.1187], ["Mo", 0.0146, 0.3309, 0.0608], ["S", 0.6818, 0.9991, 0.0047], ["S", 0.6805, 0.9955, 0.1185], ["N", 0.0276, 0.3389, 0.3768], ["O", 0.629, 0.7599, 0.5784], ["O", 0.6375, 0.0631, 0.8595], ["O", 0.2344, 0.725, 0.4336], ["Mg", 0.3081, 0.1185, 0.5918], ["Mg", 0.2386, 0.699, 0.8445], ["Mg", 0.4506, 0.4666, 0.7068], ["Mg", 0.6709, 0.0569, 0.4079], ["Mg", 0.9136, 0.5925, 0.2892], ["Mg", 0.692, 0.9589, 0.6069], ["O", 0.8524, 0.1467, 0.2603], ["O", 0.1601, 0.2615, 0.2719], ["Mg", 0.4359, 0.69, 0.2675], ["O", 0.3963, 0.9918, 0.7033], ["Mg", 0.0, 0.1327, 0.2321], ["Mg", 0.7103, 0.4982, 0.7289], ["O", 0.3538, 0.9952, 0.8537], ["O", 0.0082, 0.0701, 0.7463], ["Si", 0.4972, 0.0201, 0.8237], ["Mg", 0.1983, 0.4848, 0.6944], ["N", 0.4529, 0.8682, 0.7936], ["Mg", 0.1858, 0.6271, 0.36], ["Mg", 0.4401, 0.6808, 0.6182], ["O", 0.0608, 0.8047, 0.7033], ["Si", 0.3365, 0.4807, 0.8069], ["Mg", 0.2457, 0.7324, 0.5622], ["Mg", 0.8904, 0.6887, 0.4944], ["N", 0.1312, 0.7733, 0.8068], ["N", 0.6149, 0.3567, 0.8911], ["N", 0.8459, 0.0244, 0.3857], ["N", 0.0003, 0.9732, 0.1983], ["O", 0.7132, 0.046, 0.54], ["Mg", 0.2513, 0.1543, 0.2947], ["Mg", 0.6329, 0.4856, 0.3555], ["Mg", 0.5633, 0.4179, 0.255], ["N", 0.7569, 0.6783, 0.39], ["Mg", 0.1734, 0.8773, 0.4911], ["N", 0.036, 0.7315, 0.2383], ["Si", 0.7683, 0.7576, 0.5596], ["O", 0.4972, 0.5562, 0.2491], ["Si", 0.1287, 0.421, 0.5483], ["Mg", 0.881, 0.3218, 0.7496], ["O", 0.8158, 0.2164, 0.4445], ["Mg", 0.4713, 0.8751, 0.3454], ["O", 0.7349, 0.5732, 0.8006], ["O", 0.8932, 0.4049, 0.8146], ["Mg", 0.9118, 0.9377, 0.4485], ["Mg", 0.5882, 0.8212, 0.8356], ["Mg", 0.1845, 0.2081, 0.4976], ["O", 0.3261, 0.3351, 0.8292], ["Si", 0.6659, 0.6736, 0.7819], ["O", 0.8744, 0.541, 0.4486], ["Mg", 0.5613, 0.2186, 0.325], ["O", 0.1686, 0.0597, 0.3594], ["O", 0.9243, 0.4217, 0.2893], ["O", 0.7891, 0.8167, 0.5025], ["N", 0.5153, 0.8767, 0.6499], ["O", 0.0965, 0.4199, 0.4894], ["N", 0.2535, 0.0677, 0.5214], ["Mg", 0.02, 0.081, 0.5984], ["Mg", 0.9351, 0.1457, 0.6941], ["Mg", 0.722, 0.2816, 0.852], ["Mg", 0.536, 0.4398, 0.8446], ["O", 0.69, 0.3489, 0.377], ["Mg", 0.0654, 0.36, 0.3025], ["Si", 0.4096, 0.946, 0.6452], ["N", 0.5127, 0.6073, 0.8171], ["Mg", 0.714, 0.3345, 0.4467], ["O", 0.2765, 0.8271, 0.3373], ["Mg", 0.9373, 0.5993, 0.7999], ["O", 0.7351, 0.3617, 0.6068], ["Mg", 0.9662, 0.9532, 0.3502], ["O", 0.911, 0.8594, 0.59], ["O", 0.9881, 0.6292, 0.6355], ["Mg", 0.8819, 0.3981, 0.3603], ["Mg", 0.8971, 0.2112, 0.5122], ["N", 0.5602, 0.2349, 0.4988], ["Mg", 0.1184, 0.9974, 0.714], ["O", 0.4469, 0.3273, 0.5965], ["Mg", 0.785, 0.2737, 0.2491], ["Mg", 0.2017, 0.9091, 0.3861], ["N", 0.5942, 0.2515, 0.2482], ["Si", 0.9437, 0.1956, 0.412], ["O", 0.3633, 0.5082, 0.6565], ["Mg", 0.241, 0.8345, 0.2666], ["O", 0.965, 0.3861, 0.5656], ["Si", 0.0331, 0.8862, 0.2431], ["Si", 0.3888, 0.1467, 0.4802], ["Mg", 0.5611, 0.2855, 0.6419], ["Si", 0.9025, 0.6713, 0.4039], ["N", 0.7742, 0.0921, 0.7427], ["Mg", 0.3027, 0.2453, 0.3841], ["Si", 0.8031, 0.0913, 0.8763], ["O", 0.9174, 0.8666, 0.2863], ["Mg", 0.2667, 0.8182, 0.7466], ["Mg", 0.6983, 0.7124, 0.2831], ["O", 0.995, 0.3441, 0.6896], ["Mg", 0.3398, 0.4317, 0.2923], ["Si", 0.1998, 0.9406, 0.8241], ["Mg", 0.5735, 0.9461, 0.7242], ["O", 0.3453, 0.2509, 0.4505], ["Mg", 0.1432, 0.1585, 0.8126], ["O", 0.5601, 0.1743, 0.797], ["O", 0.2453, 0.0531, 0.7747], ["O", 0.7572, 0.6007, 0.5516], ["Mg", 0.5463, 0.072, 0.5422], ["N", 0.0194, 0.8256, 0.4349], ["O", 0.2579, 0.5524, 0.3073], ["O", 0.8713, 0.1047, 0.6288], ["O", 0.4778, 0.0947, 0.6129], ["O", 0.1987, 0.987, 0.2603], ["O", 0.1002, 0.9861, 0.8536], ["N", 0.4054, 0.8672, 0.5165], ["O", 0.8973, 0.5289, 0.727], ["Mg", 0.3156, 0.3994, 0.597], ["O", 0.5323, 0.3351, 0.7084], ["N", 0.5307, 0.8592, 0.4273], ["O", 0.2957, 0.4448, 0.7494], ["O", 0.2235, 0.5133, 0.8332], ["Si", 0.8545, 0.0249, 0.7771], ["O", 0.6348, 0.6258, 0.7244], ["O", 0.1027, 0.5891, 0.8964], ["O", 0.1712, 0.6439, 0.7081], ["O", 0.3882, 0.8183, 0.2346], ["N", 0.7669, 0.8476, 0.7941], ["O", 0.8613, 0.2453, 0.8998], ["O", 0.982, 0.6224, 0.3619], ["Mg", 0.7399, 0.0181, 0.3113], ["O", 0.1502, 0.0519, 0.6426], ["O", 0.7252, 0.552, 0.291], ["Mg", 0.026, 0.404, 0.8646], ["Mg", 0.8774, 0.2939, 0.6262], ["Mg", 0.0664, 0.8407, 0.6265], ["Mg", 0.654, 0.79, 0.385], ["Mg", 0.436, 0.1586, 0.7449], ["N", 0.432, 0.3251, 0.3257], ["Mg", 0.5986, 0.8578, 0.5066], ["Mg", 0.9057, 0.5302, 0.5775], ["N", 0.1308, 0.2663, 0.5608], ["N", 0.9248, 0.1111, 0.8321], ["O", 0.3569, 0.9992, 0.4405], ["O", 0.2568, 0.8562, 0.6183], ["Mg", 0.6086, 0.3859, 0.5528], ["Si", 0.0285, 0.6448, 0.6925], ["N", 0.2673, 0.5626, 0.5729], ["O", 0.058, 0.6892, 0.5277], ["Si", 0.3891, 0.852, 0.4553], ["Mg", 0.9007, 0.9132, 0.8586], ["N", 0.7487, 0.9231, 0.897], ["O", 0.0063, 0.1462, 0.4612], ["O", 0.6088, 0.0748, 0.3431], ["Mg", 0.0711, 0.5712, 0.4691], ["N", 0.5982, 0.8067, 0.3152], ["H", 0.0181, 0.6828, 0.2055], ["H", 0.0885, 0.0188, 0.1773], ["H", 0.525, 0.1666, 0.2281], ["H", 0.4543, 0.8882, 0.2127], ["H", 0.536, 0.2735, 0.9092], ["H", 0.7019, 0.8932, 0.9301], ["H", 0.6745, 0.4218, 0.9185], ["H", 0.063, 0.6202, 0.9212]]}, "definitions": "The barrier for holes is the channel's valence edge less the insulator's, and that for electrons is the insulator's conduction edge less the channel's. By our own rule, the glass's valence edge passes over one filled level for every 20 anions, which in oxides usually puts it 0.2 to 0.7 eV under the highest, and with nitrogen can put it further. Its conduction edge passes over up to as many empty levels that are spread over fewer than ten atoms.", "notes_on_the_results": {"why_null": "Most of this design's stacks have no gap, so charge can cross their interfaces and pin the line-up. The mean barriers are left null, as are those of each stack with no gap."}, "run_times": ["r²SCAN and HSE06 on the channel in our DFT code, 2 runs (3 to 12 atoms): 8 to 30 s each on 16 vCPUs (AMD EPYC, Intel Xeon).", "melt, quench and vibrations of the glass with PET-MAD, 6 runs (133 atoms): 2,337 to 3,149 s each on 4 vCPUs (AMD EPYC).", "r²SCAN relaxation of the glass in our DFT code, 6 runs (133 atoms): 149 to 361 s each on 16 vCPUs (AMD EPYC, Intel Xeon).", "levels of the glass in our DFT code, once with HSE06 and twice with dielectric-dependent PBE0, 6 runs (133 atoms): 225 to 472 s each on 16 vCPUs (AMD EPYC, Intel Xeon).", "melt and quench of the film with PET-MAD, 16 runs (161 atoms): 2,232 to 3,647 s each on 4 vCPUs (AMD EPYC).", "relaxation of the sheet on the film with PET-MAD and D3, 16 runs (197 atoms): 511 to 706 s each on 4 vCPUs (AMD EPYC).", "r²SCAN+rVV10 relaxation of the stack in our DFT code, 16 runs (197 atoms): 86 to 236 s each on 16 vCPUs (AMD EPYC, Intel Xeon)."]}